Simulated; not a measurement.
{"formula": "KNaMg2Sb2", "space_group": "P4mm", "property": "Bader charges", "method": {"name": "r²SCAN+rVV10, with Bader's analysis of the density", "program": "our DFT code", "known_error": "In our tests on over 100 crystals, our DFT code's and VASP's mean charges of an element differed by 0.01 e in the median, and by about 0.3 e at most, in perchlorates, where our DFT code's match a calculation with all the electrons."}, "notes": ["Sites are numbered by element in the order of the structure's list, and are given only where an element's atoms differ by 0.05 e or more.", "A Bader charge is not an oxidation state: in a salt it's usually smaller, and in an alloy it also counts how the atoms share the space.", "Our own script averages the atoms' charges, and gives any maximum of the density on a bond between two like atoms of a non-metal or metalloid to those atoms.", "The values leave out spin–orbit coupling.", "The remaining notes are on the crystal's structure and ground state.", "The gap in r²SCAN+rVV10 is typically 20 to 30% too narrow, by our tests.", "With spin–orbit coupling a gap in r²SCAN+rVV10 is usually too narrow, so it needn't be nearer the real one than the gap without."], "structure": {"cell": {"a": 4.72, "c": 7.927}, "sites": [["K", "1a", 0, 0, 0], ["Na", "1b", 0.5, 0.5, 0.2912], ["Mg", "2c", 0.5, 0, 0.6414], ["Sb", "1a", 0, 0, 0.4299], ["Sb", "1b", 0.5, 0.5, 0.8536]], "relaxed_in": "r²SCAN+rVV10", "starting_structure": "a calculated one from the Open Quantum Materials Database"}, "values": {"mean_charges_e": {"K": 0.74, "Na": 0.84, "Mg": 1.54, "Sb": -2.33}, "charges_of_unlike_sites_e": {"Sb1": -2.36, "Sb2": -2.3}, "mean_basin_volumes_Å3": {"K": 22.6, "Na": 12.3, "Mg": 7.6, "Sb": 63.2}}, "ground_state": {"method": "r²SCAN+rVV10", "program": "our DFT code", "energy_above_hull_meV_per_atom": 14, "magnetic_order": "none"}, "run_times": {"this_property": ["Our DFT code, r²SCAN+rVV10 single point with Bader charges (6 atoms, 216 k-points): 8 s on 4 vCPUs (AMD EPYC)."]}}